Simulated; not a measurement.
{"formula": "RbSnSe2S", "space_group": "P-1", "property": "orbital make-up of the electronic states", "method": {"name": "r²SCAN+rVV10, with Löwdin's projections of the states", "program": "our DFT code", "known_error": "In our tests on 61 crystals, our DFT code and VASP agreed within 0.05 eV on a centre and 1 point on a share nine times in ten, but another choice of orbitals often changes a share by 10 to 60% of itself, and typically moves a centre by 0.1 eV, or by 0.3 for an early metal's d and 0.7 for a metal's p."}, "notes": ["Our DFT code projects the states on free atoms' orbitals, made orthogonal by Löwdin's method, and our own script averages over energy, so counts and shares are approximate.", "A shell's centre is the mean energy of the middle 80% of its filled states, over all its element's atoms, and its marks are the means around their 10% and 90% points. Its count includes its share of the bonds, so a formally empty shell has one too.", "Energies are from the valence-band top, and states are counted down to −17 eV. A shell may have gaps between its marks, so its centre is a mean and needn't be a level. Weight in a distant band can pull a mark far out, and the centre too.", "The shares of the highest filled and the lowest empty state are means over any states that are degenerate with them. Those within 0.3 eV can differ, since a flatter band nearby can outweigh that state.", "The rest of the states lies in shells that aren't named, such as most elements' outer s, or in no orbital, as between the atoms. Most metals' empty p shells aren't projected on, so their neighbours' counts and shares take in part of that weight.", "These states are calculated without spin–orbit coupling, which would split Rb 4p, Se 4p and Sn 5p.", "The remaining notes are on the crystal's structure and ground state.", "The gap in r²SCAN+rVV10 is typically 20 to 30% too narrow, by our tests."], "structure": {"cell": {"a": 6.879, "b": 6.612, "c": 8.004, "alpha": 93.5, "beta": 115.84, "gamma": 109.03}, "sites": [["Rb", "2i", 0.2483, 0.1803, 0.3806], ["Sn", "2i", 0.2216, 0.5214, 0.93], ["Se", "2i", 0.1874, 0.6366, 0.6155], ["Se", "2i", 0.3236, 0.1854, 0.9421], ["S", "2i", 0.2264, 0.6768, 0.2157]], "relaxed_in": "r²SCAN+rVV10", "starting_structure": "a calculated one from the Open Quantum Materials Database"}, "values": {"filled_shells": {"Rb 4p": {"electrons_per_atom": 6.0, "centre_eV": -10.62, "lower_mark_eV": -10.7, "upper_mark_eV": -10.5}, "Sn 5s": {"electrons_per_atom": 1.2, "centre_eV": -7.93, "lower_mark_eV": -13.5, "upper_mark_eV": -5.5}, "Sn 5p": {"electrons_per_atom": 2.0, "centre_eV": null, "lower_mark_eV": null, "upper_mark_eV": -2.0}, "Se 4p": {"electrons_per_atom": 4.5, "centre_eV": -2.12, "lower_mark_eV": -5.1, "upper_mark_eV": -0.5}, "S 3p": {"electrons_per_atom": 4.8, "centre_eV": -2.23, "lower_mark_eV": -5.2, "upper_mark_eV": -0.8}}, "shares_within_0.3_eV_of_the_valence_band_top_percent": {"Se 4p": 92, "S 3p": 4, "Sn 5p": 1, "the rest": 3}, "shares_within_0.3_eV_of_the_conduction_band_bottom_percent": {"Sn 5s": 35, "Se 4p": 31, "S 3p": 23, "Sn 5p": 3, "the rest": 7}, "shares_of_the_highest_filled_state_percent": {"Se 4p": 93, "S 3p": 4, "Sn 5p": 1, "Sn 5s": 1, "the rest": 2}, "shares_of_the_lowest_empty_state_percent": {"Sn 5s": 37, "Se 4p": 30, "S 3p": 26, "Sn 5p": 1, "the rest": 7}}, "ground_state": {"method": "r²SCAN+rVV10", "program": "our DFT code", "energy_above_hull_meV_per_atom": 2, "magnetic_order": "none"}, "notes_on_the_results": {"notes": ["Part of Sn 5p lies far down, among the s bands, which pull its lower mark down to −12.8 eV, and can pull its centre too, which comes out at −5.48 eV, so neither is given as a value.", "The highest energy at which Rb 4p holds most of the states is −10.52 eV, and the next band begins 2.95 eV above that."]}, "run_times": {"this_property": ["Our DFT code, r²SCAN+rVV10 single point with density of states (10 atoms, 4×4×4 k-mesh, 648-point k-mesh for the density of states): 34 s on 16 vCPUs (AMD EPYC)."]}}